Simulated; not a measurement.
{"formula": "SrLaCuS3", "space_group": "Cmcm", "property": "Bader charges", "method": {"name": "r²SCAN, with Bader's analysis of the density", "program": "our DFT code", "known_error": "In our tests on over 100 crystals, our DFT code's and VASP's mean charges of an element differed by 0.01 e in the median, and by about 0.3 e at most, in perchlorates, where our DFT code's match a calculation with all the electrons."}, "notes": ["A Bader charge is not an oxidation state: in a salt it's usually smaller, and in an alloy it also counts how the atoms share the space.", "Our own script averages the atoms' charges, and gives any maximum of the density on a bond between two like atoms of a non-metal or metalloid to those atoms.", "The remaining notes are on the crystal's structure and ground state.", "r²SCAN puts Cu's and Ag's filled d levels too high, so such a compound's gap is typically 0.6 to 1.1 eV too narrow, and can close."], "caution": "The crystal's structure or ground state is in some doubt; see the notes after the results.", "structure": {"cell": {"a": 4.055, "b": 12.969, "c": 10.869}, "sites": [["Sr", "4c", 0, 0.2509, 0.25], ["La", "4a", 0, 0, 0], ["Cu", "4c", 0, 0.5278, 0.25], ["S", "4c", 0, 0.9242, 0.25], ["S", "8f", 0, 0.3598, 0.5833]], "relaxed_in": "r²SCAN", "starting_structure": "a calculated one from the Open Quantum Materials Database"}, "values": {"mean_charges_e": {"Sr": 1.56, "La": 1.88, "Cu": 0.39, "S": -1.27}, "mean_basin_volumes_Å3": {"Sr": 19.4, "La": 20.5, "Cu": 14.0, "S": 29.7}}, "ground_state": {"method": "r²SCAN", "program": "our DFT code", "energy_above_hull_meV_per_atom": 33, "magnetic_order": "none"}, "notes_on_the_results": {"notes": ["The remaining notes are on the crystal's structure and ground state.", "The crystal lies 33 meV per atom above another structure of this formula, one from the Materials Project in space group Pnma."]}, "run_times": {"this_property": ["Our DFT code, r²SCAN single point with Bader charges (12 atoms, 162 k-points): 24 s on 4 vCPUs (AMD EPYC)."]}}